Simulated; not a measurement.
{"property": "capture of carriers at a defect's level", "host": "β-Ga₂O₃", "formula": "Ga2O3", "space_group": "C2/m", "defect": "C on a site of O next to an interstitial Ga", "symbol": "C_O–Ga_i", "level": "(+3/+2)", "lies_on": "site 1 of O's 3 kinds (3 Ga at a mean 1.91 Å in the crystal)", "method": "Every value is calculated by DFT, and not measured, in our plane-wave PAW DFT code. Each is under its method's name: the screened hybrid HSE06; DD-r²SCAN, which is r²SCAN with a share of 1/ε∞ = 0.265 of unscreened exact exchange; the middle-range hybrid HISS; or plain r²SCAN, whose gap is too narrow. The cell has 170 sites, on r²SCAN's lattice, with one mean-value k-point and smooth cutoffs centred on 510 eV (HSE06 and HISS) and 540 eV (DD-r²SCAN and r²SCAN). Each charge's start came from a search of many sites, shapes and spins in r²SCAN and HSE06, on an earlier build. HSE06 relaxed those starts. To find two states that a downhill path joins, one charge's structure is then given the other charge and relaxed. Each method relaxed both states at those spins, and followed each along the line through the minima, with closed shells kept unpolarised. Lower electronic states were searched for at both minima's structures, and not at the other points. The points take a looser SCF tolerance than the default, which moved a test's energy by under 0.2 meV. Where the carrier leaves its orbital on the defect, the difference of the two curves is extended as a straight line. Levels have Kumagai and Oba's correction (Phys. Rev. B 89, 195205), and count from that method's own band edges. The ions beyond the cell are added, as a second vibration that a point charge displaces, to the relaxation energies, Huang–Rhys factors, light, barriers and cross-sections. Cross-sections follow Alkauskas, Yan and Van de Walle (Phys. Rev. B 90, 075202), on each method's anharmonic curves. All take HSE06's electron–phonon coupling with the bands within 26 meV of the edge, uncorrected for the cell's charge, and a point charge's Sommerfeld factor at HSE06's harmonic mean mass. That analysis is by our own code. There is no spin–orbit coupling, dispersion term, vibrational entropy or narrowing of the gap by vibrations.", "lab_check": {"result": "This kind missed most of the marks that were set before it was compared with measurements. Only its levels passed. The figures are HSE06's, mostly for Si, Ge and GaN, and no gate oxide or silicon nitride was checked.", "levels": "Passed in HSE06 and DD-r²SCAN, and missed in the other two. 55 of 57 were found, and missed by 0.13 eV on average (10% of the gap), and by up to 0.67. DD-r²SCAN's missed by 0.13, HISS's by 0.18 and r²SCAN's by 0.28. Differences within a host missed by 0.14 eV, which is 90% of their mean size, though those over 0.2 eV had the right sign in 93% of pairs. The only three in oxides (Ga₂O₃ and ZnO) were all about 0.4 eV too shallow (34 to 71% of their depth). HSE06's gaps of GaN and AlN are 8% too narrow, and the other hybrids' 5 to 16% too wide. Oxides' gaps may be further off.", "relaxation_energies": "Missed. 20 were too large by 0.17 eV on average (53% of the measured mean), as an offset and not a factor, and the other hybrids' were larger still. In GaN about 0.07 eV of that comes from how the measured ones are defined. Changes within a host were good to 28%, and those over 0.1 eV had the right sign in 96% of pairs. Ten phonon energies were 37% too low, largely as they leave out the ions beyond the cell.", "light": "Missed. All 16 energies were too low, by 0.45 eV on average (17%; DD-r²SCAN's missed by 12% and HISS's by 11%) and by up to 1.3 in ZnO, though changes over 0.2 eV within a host all had the right sign. Ten widths in GaN were within 11% on average, but their order was unreliable.", "cross_sections": "Missed badly. 30 of 44 got a value. The 16 that release under three times their relaxation energy were off by a median factor of 10, and by up to 10⁵. The other 14 were off by a median factor of about 6,000, and by up to 10¹⁰ or more, nearly all too low, as were all 7 at attractive centres.", "barriers": "Missed. The cross-sections' own had a value for only 11, which missed by 0.02 eV on average, or as much as their size. Of the 16 classical barriers on the curves, 8 were under 0.1 eV, and the rest were 0.12 to 2.3 eV. So a high barrier or a small cross-section here doesn't show that the real capture is slow."}, "known_error": "A random sample, of 69 levels of 25 defects, was repeated in HSE06 in a cell about twice as large, at one k-point. In gaps over 2 eV the levels moved by 0.3% of the gap on average, the relaxation energies by 1.5% of their mean and the barriers by 5% of theirs. In narrower gaps those were 1.3%, 7% and 27%, the last mostly in a few cases. Cross-sections typically moved under twofold, but at worst by over 10⁵ (in Ge). By the later, fuller set of those repeats, about one in nine distances between the minima, and one in seven Huang–Rhys factors, moved by 10% or more. Searching 26 crossings in all coordinates changed their barriers by about 20% of their mean, and lowered 5 by over 0.1 eV. In a small cell, VASP's HSE06 repeated 172 sums of the two relaxation energies to 0.3% of their mean in the wider gaps, and to 0.5% in the narrower. In one more it ended in another electronic state, and was 55% higher. A barrier that rests on an extended curve is rough. Searching 61 defects again, with three times the random moves, found a lower state at 7 of their 183 stable charges (4%).", "definitions": "Q is the mass-weighted distance along the straight line from the higher charge's minimum (x = 0) to the lower's (x = 1). A charge's relaxation energy is its energy at the other's structure above its own minimum. Its phonon energy is from the cell's curvature along Q about that minimum, and its Huang–Rhys factor counts the phonons in its relaxation. A barrier on the curves is the least classical energy at which the two states meet, with the carrier at its band's edge. Tunnelling or a crossing off the line can make a real activation energy far lower, and a repulsive centre's field adds to it. Marcus's is (released − λ)²/4λ, for the mean relaxation energy λ, where the two are within twofold. A capture is inverted if it releases more than the final charge's relaxation energy. Light's energies are vertical ones, between the level and that band's edge. They're given where they lie in the gap and both charges keep the carrier on the defect, and don't show that it glows. A width is at half height, for a Gaussian. It takes one vibration along the line for all those in the cell, and so is narrower than they would give wherever soft and stiff ones both take part. A cross-section is for direct capture by many phonons alone, into one final structure, and is the coefficient over √(3kT/m), with the density-of-states mass. It leaves out capture through excited or hydrogen-like states, other vibrations, Auger capture and light, so a real one can be far larger. The carrier is taken to be in its band, though many oxides trap holes by themselves. A host's atom between the sites, with an empty site beside it, has sometimes just swung aside by about 1 Å, with its bonds whole. A small v is a vacancy.", "notes_with_values_in_HSE06_unless_they_name_another_method": ["In this host HSE06 traps a hole with no defect, about 0.24 eV from its band's edge. So a defect binds one only by as much as its level is deeper than that.", "Some of these results are doubtful; see the notes after them."], "band_gap_eV": {"HSE06": 4.21, "DD-r²SCAN": 5.54, "HISS": 5.39, "r²SCAN": 3.02}, "level_above_valence_band_eV": {"HSE06": 1.25, "DD-r²SCAN": 1.72, "HISS": 1.82, "r²SCAN": 0.16}, "distance_between_the_minima_u½Å": {"HSE06": 6.48, "DD-r²SCAN": 6.45, "HISS": 6.65, "r²SCAN": 6.24}, "longest_move_of_an_atom_Å": {"HSE06": 1.03, "DD-r²SCAN": 1.03, "HISS": 1.07, "r²SCAN": 0.98}, "part_of_each_relaxation_energy_from_ions_beyond_the_cell_eV": 0.3, "states": [{"charge": 3, "net_spin_μB": 0, "structure_in_HSE06": "One O lies between the sites, with 1 C at 1.58 Å and 3 Ga at 1.93 to 2.43 Å. One Ga lies between the sites, with 5 O at 1.81 to 2.34 Å and 1 Ga at 2.55 Å. One C lies 0.36 Å from a 3-fold site of O, with 1 O at 1.58 Å and 4 Ga at 1.97 to 2.11 Å. One Ga lies between the sites, with 3 O at 1.79 to 1.93 Å, 1 C at 1.97 Å and 1 Ga at 2.61 Å. A 4-fold site of O is empty, 1.05 Å from the O, 3.70 Å from the Ga and 2.59 Å from the C. A 4-fold site of Ga is empty, 2.91 Å from the O, 1.35 Å from the Ga and 3.02 Å from the C. The two empty sites are 3.57 Å apart. Of the host's other atoms, these have drawn apart: Ga–O from 2.01 to 2.62 Å and Ga–O from 1.94 to 2.62 Å.", "relaxation_energy_eV": {"HSE06": 1.56, "DD-r²SCAN": 1.55, "HISS": 1.74, "r²SCAN": 1.03}, "phonon_energy_meV": {"HSE06": 50, "DD-r²SCAN": 48, "HISS": 53, "r²SCAN": 41}, "Huang_Rhys_factor": {"HSE06": 29.0, "DD-r²SCAN": 30.0, "HISS": 31.0, "r²SCAN": 22.0}}, {"charge": 2, "net_spin_μB": 1, "structure_in_HSE06": "One Ga lies between the sites, with 5 O at 1.82 to 2.35 Å and 1 Ga at 2.58 Å. One C lies on a 3-fold site of O, with 4 Ga at 1.96 to 2.06 Å. One Ga lies between the sites, with 3 O at 1.79 to 1.92 Å, 1 C at 1.96 Å and 1 Ga at 2.59 Å. A 4-fold site of Ga is empty, 1.34 Å from the Ga, 3.26 Å from the C and 1.76 Å from the Ga. Of the host's other atoms, these have drawn apart: Ga–O from 1.94 to 2.67 Å.", "relaxation_is_a_rough_one_from_an_extended_curve_in": "HSE06, DD-r²SCAN, HISS and r²SCAN", "relaxation_energy_eV": {"HSE06": 4.08, "DD-r²SCAN": 4.5, "HISS": 4.73, "r²SCAN": 3.78}, "phonon_energy_meV": {"HSE06": 36, "DD-r²SCAN": 37, "HISS": 37, "r²SCAN": 36}, "Huang_Rhys_factor": {"HSE06": 110.0, "DD-r²SCAN": 120.0, "HISS": 120.0, "r²SCAN": 100.0}}], "electron_capture": {"reaction": "C_O–Ga_i(+3) + e⁻ → C_O–Ga_i(+2)", "centre": "attractive", "energy_released_eV": {"HSE06": 2.96, "DD-r²SCAN": 3.82, "HISS": 3.57, "r²SCAN": 2.86}, "barrier_rests_on_an_extended_curve_in": "HSE06, DD-r²SCAN, HISS and r²SCAN", "barrier_on_the_curves_eV": {"DD-r²SCAN": 0.05, "r²SCAN": 0.09}, "absorbed_light_that_frees_the_carrier_eV": {"DD-r²SCAN": 5.37, "HISS": 5.3}, "doubts_on_the_cross_section": "An attractive centre often captures much faster through its hydrogen-like states.", "direct_multiphonon_cross_section_at_300_K_cm²": {"HSE06": 5.3e-16, "DD-r²SCAN": 1.7e-14, "HISS": 8.4e-16, "r²SCAN": 3.8e-15}, "its_range_among_the_hybrids_in_decades": 1.5, "in_HSE06": {"coupling_eV_per_u½Å": 0.01, "coupling_taken_at": "C_O–Ga_i(+2)", "Sommerfeld_factor_at_300_K": 23.0, "coefficient_at_300_K_cm³_per_s": 1.2e-08, "cross_section_cm²": {"150 K": 1e-16, "450 K": 1.3e-15}, "its_activation_energy_near_300_K_eV": 0.06}}, "hole_capture": {"reaction": "C_O–Ga_i(+2) + h⁺ → C_O–Ga_i(+3)", "centre": "repulsive", "energy_released_eV": {"HSE06": 1.25, "DD-r²SCAN": 1.72, "HISS": 1.82, "r²SCAN": 0.16}, "barrier_on_the_curves_eV": {"HSE06": 0.06, "DD-r²SCAN": 0.02, "HISS": 0.0}, "emitted_light_eV": {"DD-r²SCAN": 0.17, "HISS": 0.09}, "doubts_on_the_cross_section": "In HSE06 the curves cross close to the minimum at which the coupling was taken, where a coupling that is linear in the move vanishes, so the cross-section may be off tenfold or more, mostly by being too small. A point charge overstates the repulsion of so heavy or weakly screened a carrier.", "direct_multiphonon_cross_section_at_300_K_cm²": {"HSE06": "under 1e-24", "r²SCAN": "under 1e-24"}, "in_HSE06": {"coupling_eV_per_u½Å": 0.02, "coupling_taken_at": "C_O–Ga_i(+2)", "Sommerfeld_factor_at_300_K": 2.8e-09}}, "agreement_between_methods": {"the_level_lies": {"in the gap's lower half": "HSE06, DD-r²SCAN, HISS and r²SCAN"}, "the_lower_barrier_on_the_curves_is": {"the hole's": "HSE06 and HISS", "neither, within 0.05 eV or both too high": "DD-r²SCAN", "the electron's": "r²SCAN"}, "the_electron's_capture_is": {"not inverted": "HSE06, DD-r²SCAN, HISS and r²SCAN"}, "the_hole's_capture_is": {"not inverted": "HSE06 and r²SCAN", "inverted": "DD-r²SCAN and HISS"}, "range_of_λ_among_the_hybrids_as_percent_of_its_mean": 14}, "atoms_in_HSE06": {"orbital_that_takes_the_carrier": "By Löwdin's projections at x = 0.44 and one k-point, which can make like atoms differ, it has 54% on C1 (mostly p) and 19% on O1 (mostly p), and 1% on the half of the atoms that is furthest from the defect.", "bonds_and_near_distances_that_change_most_Å_from_+3_to_+2": ["O1–C1 1.582 → 2.885", "Ga8–O1 3.301 → 2.124", "Ga7–O1 2.428 → 2.037", "O10–Ga4 1.860 → 1.963", "O8–Ga9 2.220 → 2.119", "O8–Ga4 1.945 → 2.036"], "columns": "atom | place at x = 0, in Å from the defect's middle | move to x = 1, in Å | moments at x = 0 and 1, in μB | Bader charges likewise", "nearest_atoms": ["O1 | -0.56 -1.23 0.22 | 0.31 -0.63 0.75 | 0.00 0.04 | -1.16 -1.33", "Ga1 | 1.81 1.12 0.76 | -0.01 0.01 -0.01 | 0.00 0.00 | 1.99 1.99", "C1 | -1.55 -0.35 -0.65 | -0.29 0.08 -0.19 | 0.00 0.59 | -0.95 -1.36", "Ga2 | -0.51 1.29 -0.90 | -0.08 -0.06 -0.02 | 0.00 0.06 | 1.77 1.76", "O2 | -0.03 1.28 0.97 | -0.03 -0.08 -0.04 | 0.00 0.01 | -1.34 -1.35", "O3 | 0.71 1.15 -2.19 | -0.04 0.00 0.01 | 0.00 0.01 | -1.32 -1.32", "O4 | 2.19 -0.41 -0.13 | -0.02 -0.02 0.03 | 0.00 0.00 | -1.33 -1.33", "O5 | 2.19 2.68 -0.11 | 0.00 0.00 -0.01 | 0.00 0.00 | -1.33 -1.33", "O6 | -1.71 2.70 -1.06 | 0.00 0.03 -0.02 | 0.00 0.00 | -1.34 -1.34", "Ga3 | 1.11 -1.81 -0.54 | -0.02 -0.08 0.20 | 0.00 0.01 | 1.99 1.98", "Ga4 | -2.37 -2.07 0.27 | 0.19 0.10 -0.04 | 0.00 0.04 | 1.99 1.93", "O7 | 3.61 1.08 1.63 | 0.02 0.02 -0.01 | 0.00 0.00 | -1.36 -1.36", "Ga5 | -2.18 -0.49 -2.59 | -0.13 0.07 -0.14 | 0.00 0.05 | 1.82 1.82", "Ga6 | -2.60 0.89 0.62 | -0.04 0.03 0.03 | 0.00 0.05 | 1.83 1.85", "Ga7 | -0.50 -0.34 2.48 | 0.06 -0.13 -0.03 | 0.00 0.00 | 2.03 2.04", "Ga8 | -0.45 -3.62 2.50 | 0.04 0.15 -0.14 | 0.00 0.00 | 2.02 2.05", "O8 | -2.26 -3.38 1.70 | -0.04 -0.04 -0.04 | 0.00 0.00 | -1.33 -1.34", "O9 | -4.24 1.06 -0.12 | -0.02 0.02 -0.01 | 0.00 0.04 | -1.33 -1.33", "O10 | -4.19 -1.94 -0.06 | 0.07 0.01 0.00 | 0.00 0.00 | -1.34 -1.34", "Ga9 | -2.13 -5.04 0.24 | 0.00 0.05 0.02 | 0.00 0.00 | 2.05 2.06"]}, "curves_in_HSE06": {"columns": "x | Q in u½Å | the cell's energy in eV above its own minimum, of C_O–Ga_i(+3) | of C_O–Ga_i(+2). Brackets mark a point that the curve leaves out, as one charge's electrons are changing their state there or before it, and a dash one that wasn't obtained.", "points": ["-0.33 | -2.12 | 2.682 | (5.399)", "-0.27 | -1.72 | 1.462 | (4.190)", "-0.19 | -1.25 | 0.630 | (3.367)", "-0.15 | -0.95 | 0.318 | (3.059)", "0.00 | 0.00 | 0.000 | (2.744)", "0.11 | 0.72 | 0.093 | (2.800)", "0.22 | 1.44 | 0.283 | 2.464", "0.33 | 2.16 | 0.490 | 1.861", "0.44 | 2.88 | 0.675 | 1.328", "0.56 | 3.60 | 0.825 | 0.885", "0.67 | 4.32 | 0.940 | 0.526", "0.78 | 5.04 | 1.032 | 0.251", "0.89 | 5.76 | 1.126 | 0.068", "1.00 | 6.48 | 1.259 | 0.000", "1.16 | 7.54 | 1.649 | 0.193", "1.28 | 8.29 | 2.206 | 0.657", "1.38 | 8.97 | 3.082 | 1.468", "1.48 | 9.58 | 4.340 | 2.682"]}, "host_crystal": {"primitive_cell_Å": ["0.0000 3.0398 0.0000", "-1.3888 0.0000 5.6410", "6.1283 -1.5199 0.0022"], "supercell_matrix": [[-2, -2, -1], [-4, 1, 0], [1, -1, -2]], "nearest_image_Å": 12.6, "means_over_directions_in_r²SCAN": {"optical_permittivity": 3.78, "static_permittivity": 11.0, "mean_longitudinal_optical_phonon_meV": 80}, "masses_of_one_band_and_valley_in_HSE06": {"electron": {"density_of_states": 0.27, "harmonic_mean": 0.27}, "hole": {"density_of_states": 3.7, "harmonic_mean": 3.6}}}, "notes_on_the_results": {"notes_with_values_in_HSE06_unless_they_name_another_method": ["This C_O–Ga_i(+3) lies 0.94 eV above the lowest that was found at that charge, which lies on site 3 of O's 3 kinds (3 Ga at a mean 1.87 Å in the crystal). The level between the two charges' lowest states, which needs a change of site, is at 2.19 eV from the valence band's edge.", "At the other charge's structure C_O–Ga_i(+3) has a lower electronic state than the one whose values are given: by 0.13 eV in DD-r²SCAN (net spin 0 μB), 0.06 eV in HISS (net spin 0 μB) and 0.05 eV in r²SCAN (net spin 0 μB).", "C_O–Ga_i(+2) is never the lowest charge (a negative U), by at least 0.22 eV: +3 and +1 are equal at 1.97 eV from the valence band's edge, though their lowest states and its own aren't all on one kind of site.", "In HSE06, DD-r²SCAN, HISS and r²SCAN an atom moves by over 0.6 Å, so one straight vibration describes the change only roughly."]}, "run_times": ["HSE06 relaxation and search for lower electronic states in our DFT code, 4 runs (171 atoms): 22 to 50 s each on one H100.", "HSE06 in our DFT code: both charges' relaxations, the points of both curves, and the searches for lower electronic states (171 atoms): 266 s on one H100.", "HSE06 relaxation of the perfect supercell, and band edges in the primitive cell, in our DFT code (170 atoms): 19 s on one H200.", "HSE06 electron–phonon couplings with the band edges in our DFT code (171 atoms): 118 s on one H100.", "DD-r²SCAN in our DFT code: both charges' relaxations, the points of both curves, and the searches for lower electronic states (171 atoms): 383 s on one H100.", "DD-r²SCAN relaxation of the perfect supercell, and band edges in the primitive cell, in our DFT code (170 atoms): 17 s on one H200.", "HISS in our DFT code: both charges' relaxations, the points of both curves, and the searches for lower electronic states (171 atoms): 390 s on one H100.", "HISS relaxation of the perfect supercell, and band edges in the primitive cell, in our DFT code (170 atoms): 51 s on one H200.", "r²SCAN in our DFT code: both charges' relaxations, the points of both curves, and the searches for lower electronic states (171 atoms): 1,375 s on 32 vCPUs (Intel Xeon 6975P-C).", "r²SCAN relaxation of the perfect supercell, and band edges in the primitive cell, in our DFT code (170 atoms): 20 s on 32 vCPUs (AMD EPYC)."]}